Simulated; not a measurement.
{"formula": "Ba4InNbO8", "space_group": "Cmmm", "property": "Seebeck coefficient against doping and temperature", "of": {"carriers": "electrons"}, "method": {"name": "Boltzmann equation at a constant relaxation time, on HSE06's bands with spin–orbit coupling, as our own script fitted them to its levels and r²SCAN's", "program": "The DFT code and BoltzTraP2 26.3.1", "known_error": "In our only tests with gaps over 1 eV in r²SCAN, on three oxides and TiCoSb, whose gaps reach 2.2 eV, it fell short of all 14 measured coefficients, typically by a third."}, "notes": ["BoltzTraP2 interpolated the bands from 115 k-points that symmetry leaves distinct, and misses further points near the edges by about 2 meV.", "Each mass is that of one parabolic band with as many electrons and the same conductivity or Seebeck coefficient.", "The values without an axis are for grains of all orientations side by side.", "While one sign of carrier conducts, the coefficient depends on how the relaxation time changes with energy, and not on its length. The second set of values has scattering in proportion to the density of states, which in doped crystals missed measurements by more, nearly always falling short, and sometimes had the wrong sign.", "Doping only moves the Fermi level in the static crystal's bands, which is crude at 10²¹ per cm³. Phonon drag and polarons are left out, and whether the crystal can be so doped or so heated isn't calculated.", "The remaining notes are on the crystal's structure and ground state.", "In a wide-gap oxide of Ti, V, Nb, Ta, Mo or W, the gap in r²SCAN is typically 0 to 15% below the measured edge of absorption, by our tests."], "caution": "Some of these results are doubtful; see the notes after them.", "structure": {"cell": {"a": 5.885, "b": 13.357, "c": 5.899}, "sites": [["Ba", "4i", 0, 0.3535, 0], ["Ba", "4j", 0, 0.1455, 0.5], ["In", "2a", 0, 0, 0], ["Nb", "2c", 0.5, 0, 0.5], ["O", "4i", 0, 0.161, 0], ["O", "4j", 0, 0.3482, 0.5], ["O", "8o", 0.261, 0, 0.2637]], "relaxed_in": "r²SCAN", "starting_structure": "a guess, made by putting other elements into another crystal's structure, and relaxing or resizing it with learned potentials"}, "values": {"net_doping_per_cm3": [1e+18, 1e+19, 1e+20, 1e+21], "seebeck_coefficient_microvolt_per_K": {"300 K": [-526, -330, -151, -65], "600 K": [-639, -442, -253, -114], "900 K": [-715, -517, -323, -154]}, "seebeck_coefficient_with_scattering_by_density_of_states_microvolt_per_K": {"300 K": [-471, -275, -101, 26], "600 K": [-560, -362, -171, -13], "900 K": [-623, -425, -230, -56]}, "seebeck_coefficient_by_axis_microvolt_per_K": {"a": {"300 K": [-522, -325, -145, -71], "600 K": [-637, -440, -252, -121], "900 K": [-718, -520, -327, -162]}, "b": {"300 K": [-527, -331, -153, -65], "600 K": [-640, -443, -254, -109], "900 K": [-710, -512, -318, -144]}, "c": {"300 K": [-532, -335, -155, -54], "600 K": [-642, -444, -255, -118], "900 K": [-724, -526, -332, -169]}}, "conductivity_over_relaxation_time_1e18_per_ohm_m_s": {"300 K": [0.023, 0.23, 2.2, 16], "600 K": [0.019, 0.19, 1.8, 13], "900 K": [0.014, 0.14, 1.4, 11]}, "conductivity_over_relaxation_time_by_axis_1e18_per_ohm_m_s": {"a": {"300 K": [0.021, 0.21, 1.9, 13], "600 K": [0.017, 0.16, 1.6, 11], "900 K": [0.012, 0.12, 1.2, 9.4]}, "b": {"300 K": [0.037, 0.37, 3.6, 27], "600 K": [0.031, 0.31, 3.0, 22], "900 K": [0.023, 0.23, 2.2, 17]}, "c": {"300 K": [0.012, 0.12, 1.1, 8.0], "600 K": [0.0098, 0.098, 0.94, 6.8], "900 K": [0.0074, 0.074, 0.72, 5.7]}}, "fermi_level_above_the_conduction_band_bottom_eV": {"300 K": [-0.09, -0.03, 0.05, 0.2], "600 K": [-0.25, -0.13, 0.0, 0.17], "900 K": [-0.45, -0.27, -0.09, 0.12]}, "conductivity_mass_in_electron_masses": {"300 K": [1.2, 1.2, 1.3, 1.8], "600 K": [1.5, 1.5, 1.5, 2.1], "900 K": [2.0, 2.0, 2.1, 2.6]}, "seebeck_mass_in_electron_masses": {"300 K": [1.3, 1.3, 1.3, 2.2], "600 K": [1.6, 1.6, 1.6, 2.1], "900 K": [1.9, 1.9, 1.9, 2.1]}, "highest_power_factor_over_relaxation_time_1e10_W_per_m_K2_s": {"300 K": 6.8, "600 K": 18, "900 K": 25}, "doping_at_that_power_factor_per_cm3": {"300 K": 1e+21, "600 K": 8e+20, "900 K": 9e+20}, "seebeck_coefficient_at_that_power_factor_microvolt_per_K": {"300 K": -65, "600 K": -125, "900 K": -161}, "with_a_coefficient_of_at_least_100_microvolt_per_K": {"highest_power_factor_over_relaxation_time_1e10_W_per_m_K2_s": {"300 K": 5.2}, "doping_at_that_power_factor_per_cm3": {"300 K": 2e+20}, "seebeck_coefficient_at_that_power_factor_microvolt_per_K": {"300 K": -102}}, "gap_of_these_bands_eV": 4.59}, "ground_state": {"method": "r²SCAN", "program": "dft", "energy_above_hull_meV_per_atom": 0, "magnetic_order": "none"}, "notes_on_the_results": {"notes": ["The bands are r²SCAN's, corrected by a fit to HSE06's own levels at 38 k-points. Near the edges the fit misses a point that is left out of it by about 4 meV, on average.", "The bands have a gap of 4.59 eV, against a gap of 3.62 eV in r²SCAN with spin–orbit coupling.", "Within 0.3 eV of their bottom, the conduction bands have minima at the zone-boundary point k = (0, 0, 0.5) (one valley), at a point near k = (0.35, 0.01, 0) (2 valleys, 0.20 eV higher), at Γ (one valley, 0.21 eV higher) and at the zone-boundary point k = (0, 1, 0) (one valley, 0.29 eV higher). Here k is in the reciprocal axes of the conventional cell. Valleys with a barrier of under 15 meV between them count as one.", "The highest power factor is sought among the dopings of 10¹⁷ to 10²¹ per cm³ that give the coefficient the carriers' own sign, and leave the Fermi level within 0.5 eV of the gap. At 300 K it is still rising at one of those limits. At 300 K its coefficient is under 100 μV/K in size, so the carriers' own conduction of heat would leave a poor thermoelectric."]}, "run_times": {"this_property": ["r²SCAN+SOC single point with band energies, 4 runs (14 atoms, 36 k-points): from 9 s (bands at 8 k-points) to 48 s (bands at 121 k-points) on 16 vCPUs (AMD EPYC), summing to 86 s.", "Gaussian-process model of a hybrid's correction to the bands, 3 runs: 1 to 2 s each on 4 vCPUs (AMD EPYC), summing to 5 s.", "HSE06+SOC single point with band energies, 2 runs (14 atoms, 3×3×3 k-mesh, light settings): 59 s (bands at 12 k-points) and 87 s (bands at 18 k-points) on 16 vCPUs (AMD EPYC).", "BoltzTraP2, band interpolation and Boltzmann transport (14 atoms, 17 bands, 115 irreducible k-points): 6 s on 4 vCPUs (AMD EPYC).", "BoltzTraP2, band interpolation and search for valleys (14 atoms, 17 bands, 115 irreducible k-points): 3 s on 4 vCPUs (AMD EPYC).", "Together these used 63 vCPU-minutes."]}}